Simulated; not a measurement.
{"formula": "Cu4Ag", "space_group": "P4/nmm", "property": "Bader charges", "method": {"name": "r²SCAN, with Bader's analysis of the density", "program": "our DFT code", "known_error": "In our tests on over 100 crystals, our DFT code's and VASP's mean charges of an element differed by 0.01 e in the median, and by about 0.3 e at most, in perchlorates, where our DFT code's match a calculation with all the electrons."}, "notes": ["Sites are numbered by element in the order of the structure's list, and are given only where an element's atoms differ by 0.05 e or more.", "A Bader charge is not an oxidation state: in a salt it's usually smaller, and in an alloy it also counts how the atoms share the space.", "Our own script averages the atoms' charges, and gives any maximum of the density on a bond between two like atoms of a non-metal or metalloid to those atoms.", "Electrons between the atoms, as in an electride, count as an atom's unless the density has a maximum there."], "structure": {"origin_choice": 2, "cell": {"a": 2.717, "c": 17.124}, "sites": [["Cu", "2c", 0.25, 0.25, 0.0459], ["Cu", "2c", 0.25, 0.25, 0.2298], ["Cu", "2c", 0.25, 0.25, 0.6782], ["Cu", "2c", 0.25, 0.25, 0.8621], ["Ag", "2c", 0.25, 0.25, 0.4344]], "relaxed_in": "r²SCAN", "starting_structure": "a calculated one from the Open Quantum Materials Database"}, "values": {"mean_charges_e": {"Cu": 0.01, "Ag": -0.05}, "charges_of_unlike_sites_e": {"Cu1": 0.0, "Cu2": -0.01, "Cu3": 0.05, "Cu4": 0.0}, "mean_basin_volumes_Å3": {"Cu": 11.8, "Ag": 16.2}}, "ground_state": {"method": "r²SCAN", "program": "our DFT code", "energy_above_hull_meV_per_atom": 52, "magnetic_order": "none"}, "run_times": {"this_property": ["Our DFT code, r²SCAN single point with Bader charges (10 atoms, 676 k-points): 62 s on 4 vCPUs (Intel Xeon)."]}}